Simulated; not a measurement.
{"formula": "AuSbO3", "space_group": "C2/m", "property": "plasma frequency and Fermi velocity", "method": {"name": "r²SCAN", "program": "The DFT code and BoltzTraP2 26.3.1", "known_error": "In our tests on 28 metals, its plasma frequencies missed the measured ones by 13% in the median and were mostly too high, most of all in the magnets Fe and FeSn, at 1.7 and 2.6 times the measured."}, "notes": ["The sums over the Fermi surface are at 300 K, without spin–orbit coupling. The plasma frequency is Drude's, unscreened. All electrons are taken to have one mean free path λ, which isn't calculated. Correlations that make electrons heavier are left out."], "caution": "Some of these results are doubtful; see the notes after them.", "values": {"plasma_frequency_eV": 0.4, "rms_fermi_velocity_1e5_m_per_s": 1.82, "resistivity_times_mean_free_path_1e-16_ohm_m2": 656, "lowest_plasma_frequency_eV": 0.31, "highest_plasma_frequency_eV": 0.46, "resistivity_times_mean_free_path_along_best_axis_1e-16_ohm_m2": 518, "resistivity_times_mean_free_path_along_worst_axis_1e-16_ohm_m2": 871}, "structure": {"cell": {"a": 5.394, "b": 9.218, "c": 6.471, "beta": 105.76}, "sites": [["Au", "4g", 0, 0.1813, 0], ["Sb", "4h", 0, 0.34, 0.5], ["O", "4i", 0.4458, 0, 0.6832], ["O", "8j", 0.1294, 0.1893, 0.329]], "relaxed_in": "r²SCAN", "starting_structure": "a calculated one from the Open Quantum Materials Database"}, "ground_state": {"method": "r²SCAN", "program": "dft", "energy_above_hull_meV_per_atom": 40, "magnetic_order": "none"}, "notes_on_the_results": {"notes": ["The plasma frequency is 0.46 eV at 3° from [101], 0.40 at 13° from [10−1] and 0.31 along b, with a root mean square of 0.40. On their own k-mesh, these sums have 0.028 states per eV and atom at the Fermi level.", "The resistivity times λ is 518 × 10⁻¹⁶ Ω m² along [101], 668 at 11° from [10−1] and 871 along b, with a harmonic mean of 656.", "A check of the slopes at some points suggests that the interpolation makes the plasma frequency about 6% too low.", "In this method it has few carriers, whose number rests on a slight overlap of the bands, so these figures are only rough.", "The remaining notes are on the crystal's structure and ground state.", "The ground state's bands, in r²SCAN, touch or overlap only slightly, and that functional can close a real gap."]}, "run_times": {"this_property": ["r²SCAN single point with band energies, 24 runs (10 atoms, 288 k-points): from 10 s (bands at 144 k-points) to 52 s (bands at 1,778 k-points) on 16 vCPUs (AMD EPYC), summing to 11 min.", "BoltzTraP2, band interpolation and Boltzmann transport, 4 runs (10 atoms, 2 bands): from 2 s (144 irreducible k-points) to 43 s (2,714 irreducible k-points) on 4 vCPUs, summing to 52 s.", "BoltzTraP2, band interpolation and Boltzmann transport, 2 runs (10 atoms, 2 bands): 2.4 min (7,754 irreducible k-points) and 16 min (16,004 irreducible k-points) on 32 vCPUs (Intel Xeon).", "Together these used 13 vCPU-hours."]}}